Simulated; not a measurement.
{"material": "amorphous SiO₂/largely crystalline HfO₂ with an oxide layer of 50% La and 50% Y", "family": "dipole layers between amorphous silica and largely crystalline hafnia", "design": {"dopant": "Y", "codopant": "La", "share": 50}, "added_cations_1e14_per_cm2": {"La": 3.63, "Y": 3.63}, "method": "Learned potentials made this structure. NEP89 quenched the two films, and PET-MAD relaxed them, and then, with every mass set to 25 u, melted the middle of the stack at 5000 K, held it at 3200 K for 4.5 ps, cooled it to 1400 K in 9 ps and then to 100 K, and relaxed it. r²SCAN at 500 eV (PAW, Γ point, dipole correction) then relaxed it for up to 12 steps, towards 0.12 eV/Å. Atoms tagged 0 stayed where the potentials put them, and those tagged 2 moved as one body. The undoped stacks' and crystalline oxides' values were calculated beforehand in the DFT code, with the same PAW files. A threshold shift is the vacuum step of a blank, which is the same stack with a layer of HfO₂, less this stack's.", "check_against_measurements": "This method missed its check: for six elements, differences between mean shifts were 0.32 V off, where 0.25 was allowed and predicting no change gives 0.44. That supports a large change's direction, and not its size. The other quantities are unchecked. Measured with Y alone, in other stacks: −0.14 V for 0.1 nm of its oxide, and −0.22 V for 0.7 nm (Zheng et al., IEEE Transactions on Electron Devices, 2022).", "limits": "There is no silicon channel, gate metal or fixed charge, and the layer was put at the interface by hand. The potentials have no explicit long-range electrostatics. PET-MAD's energies favour large dipoles more than r²SCAN's do, so it probably exaggerates differences between layers. The slab's free faces can set its gap. The melt's height is fixed by an assumed volume for each oxide, which the added thickness mostly repeats.", "note": "This is one small glass. Its step scatters from glass to glass by 0.6 to 1.2 V, depending on the layer, so only the mean of many is a prediction. A state's shares are as the DFT code divides it among the atoms, and another division would give other shares.", "zero_of_the_shifts": "The blank only adds HfO₂ to HfO₂, which should shift nothing, yet its vacuum step lies 0.26 ± 0.05 V from that of the stack with no layer, for an unknown cause. So the zero of these shifts is unsure by about that much, and those from the blank were mostly more negative than the measured ones.", "threshold_shift_of_all_cells_V": {"mean": -0.47, "standard_error": 0.073, "cells": 127, "mean_from_the_stack_with_no_layer": -0.209}, "r2SCAN": {"vacuum_step_hafnia_less_silica_eV": -2.153, "slab_gap_eV": 3.608, "highest_filled_state_shares": {"O": 0.94, "Si": 0.03, "Hf": 0.0, "Y": 0.01, "La": 0.01}, "lowest_empty_state_shares": {"O": 0.41, "Si": 0.0, "Hf": 0.59, "Y": 0.0, "La": 0.0}, "threshold_shift_V": 0.725, "largest_force_left_eV_per_angstrom": 0.101, "dopants": {"La": {"effective_coordination_number": 5.42, "oxygen_bond_angstrom": 2.423, "share_of_its_oxygens_on_Si": 0.62, "share_of_its_oxygens_on_Hf": 0.48}, "Y": {"effective_coordination_number": 5.22, "oxygen_bond_angstrom": 2.261, "share_of_its_oxygens_on_Si": 0.32, "share_of_its_oxygens_on_Hf": 0.63}}, "Si_O_Si_bridges": 41, "oxygens_on_one_Si": 14, "O_O_bonds": 0}, "structure_from_the_learned_potentials": {"cell_angstrom": [10.5, 10.5, 29.0], "elements": "O Si Si Si O O O Si O O O Si Si O Si O Si Si Si O Si O O Si O O O Si Si O O O O O Si O O Si O O Si O O O O Si O O Si O O O O Si O Si O O O Si Si O O Si O O O O O O O O O O O O O O O Hf O O O Hf O O O Hf O O Hf O Hf O O O O Hf O O O Hf O O Hf O O Hf Hf Hf O O O Hf O Hf O O O O O Hf Hf Hf Hf O O O Hf Hf O O Hf O O O Hf Hf Hf O Hf O O O O Y O Y O O Y O La O O Y La O O O O La La O", "tags": "00111100000110111001000110100110001110100111110011010100111110001101111012212111111212121221211121122221122121122121221212122111122212221121222111111111111111111111", "positions_angstrom": [[3.377, 3.662, 5.709], [4.443, 4.417, 6.693], [7.305, 6.78, 8.77], [5.472, 9.512, 14.584], [8.03, 6.679, 12.823], [1.959, 5.504, 11.067], [4.053, 10.207, 8.158], [3.452, 9.07, 7.155], [10.32, 10.194, 5.522], [0.429, 7.787, 6.806], [9.6, 4.135, 7.02], [0.771, 6.986, 14.246], [4.843, 0.15, 9.501], [0.727, 4.237, 5.065], [4.196, 1.616, 14.599], [4.254, 10.087, 10.91], [0.725, 6.503, 11.066], [1.226, 7.245, 8.154], [0.24, 4.218, 8.139], [4.471, 3.143, 14.901], [5.361, 7.169, 6.637], [0.87, 9.965, 7.977], [9.397, 2.346, 5.032], [8.171, 5.858, 11.486], [0.436, 1.325, 9.989], [4.699, 8.564, 6.25], [8.445, 2.242, 10.443], [9.644, 3.925, 5.433], [10.428, 0.563, 8.652], [0.797, 7.28, 12.549], [9.107, 10.341, 9.184], [4.219, 6.012, 6.57], [7.773, 5.666, 7.665], [6.551, 6.678, 5.645], [3.564, 10.317, 12.361], [6.176, 3.579, 10.022], [10.263, 3.797, 9.555], [0.819, 9.331, 6.477], [4.897, 8.816, 15.955], [2.749, 7.837, 7.992], [1.814, 3.294, 5.912], [8.158, 8.132, 8.997], [1.972, 10.184, 12.341], [0.42, 8.476, 14.896], [6.561, 1.957, 12.217], [3.052, 4.694, 11.989], [6.019, 4.172, 6.3], [0.948, 5.666, 8.25], [7.804, 9.555, 9.762], [6.392, 10.21, 9.31], [9.992, 1.498, 7.399], [9.714, 5.978, 10.929], [1.41, 1.772, 5.501], [4.629, 3.299, 9.627], [2.364, 9.515, 6.026], [7.235, 5.285, 6.155], [4.121, 5.562, 12.837], [4.551, 1.713, 9.459], [0.874, 7.612, 9.804], [10.012, 2.606, 10.595], [7.171, 2.98, 11.179], [4.112, 3.984, 8.217], [5.928, 7.349, 8.165], [10.37, 1.303, 5.818], [7.185, 6.133, 10.229], [3.782, 1.327, 13.028], [1.483, 3.366, 7.51], [7.995, 9.523, 11.342], [10.186, 5.899, 14.64], [7.812, 4.309, 11.942], [3.678, 3.714, 10.859], [8.346, 4.826, 5.039], [6.781, 6.399, 18.552], [3.425, 5.366, 22.151], [10.424, 0.114, 22.148], [6.388, 9.088, 18.303], [6.924, 7.893, 21.96], [5.253, 1.138, 20.238], [3.685, 9.706, 18.585], [3.242, 8.152, 19.756], [7.821, 7.105, 16.319], [0.56, 10.086, 17.427], [2.261, 6.725, 14.905], [10.425, 3.892, 23.536], [2.383, 4.31, 16.338], [8.673, 2.598, 23.908], [8.399, 4.007, 19.559], [1.674, 1.228, 22.43], [1.428, 1.459, 20.283], [5.174, 7.85, 23.916], [3.425, 3.89, 23.533], [5.499, 0.664, 14.926], [5.176, 1.227, 22.43], [10.46, 5.116, 19.143], [1.781, 6.676, 20.252], [8.075, 2.728, 14.706], [3.423, 2.639, 21.947], [5.304, 0.389, 18.355], [3.166, 7.247, 17.931], [1.678, 5.038, 23.967], [3.424, 0.112, 22.145], [8.674, 6.484, 22.448], [1.674, 2.598, 23.901], [5.228, 5.864, 15.707], [8.919, 2.199, 16.39], [8.675, 10.294, 23.964], [10.425, 5.368, 22.155], [6.995, 7.949, 19.841], [10.424, 9.147, 23.543], [0.023, 0.166, 19.292], [2.028, 3.706, 19.091], [5.175, 2.596, 23.902], [10.417, 2.643, 21.949], [8.681, 5.617, 18.188], [5.175, 5.037, 23.966], [10.455, 7.607, 19.826], [10.416, 7.894, 21.962], [8.672, 7.851, 23.923], [1.3, 9.159, 19.878], [6.923, 2.641, 21.948], [8.615, 4.285, 16.816], [8.674, 1.231, 22.433], [6.981, 2.683, 19.799], [5.177, 6.479, 22.444], [6.926, 3.89, 23.536], [8.877, 1.501, 20.316], [5.108, 7.412, 20.29], [2.923, 0.976, 15.462], [5.946, 7.252, 16.851], [3.425, 9.146, 23.54], [6.927, 5.366, 22.152], [1.676, 10.293, 23.961], [10.4, 3.212, 19.876], [5.174, 10.293, 23.962], [1.672, 7.851, 23.914], [8.676, 5.039, 23.968], [3.596, 4.993, 14.75], [3.618, 2.743, 19.815], [6.925, 9.145, 23.542], [10.334, 2.095, 18.229], [1.675, 6.48, 22.444], [6.926, 0.113, 22.148], [3.422, 7.891, 21.959], [8.633, 6.727, 20.308], [3.85, 1.813, 18.064], [9.28, 8.882, 16.302], [0.232, 2.277, 15.614], [7.696, 0.779, 13.654], [5.264, 3.764, 19.802], [4.287, 9.324, 13.47], [1.727, 5.616, 17.897], [10.485, 3.019, 12.021], [2.442, 9.026, 16.288], [10.215, 7.148, 17.817], [6.974, 9.193, 14.264], [1.881, 2.312, 17.014], [10.268, 9.441, 11.758], [9.774, 0.435, 13.201], [2.332, 3.983, 13.276], [9.101, 9.182, 19.489], [6.889, 1.696, 18.078], [1.132, 1.866, 13.507], [8.0, 5.131, 14.519], [8.489, 0.316, 16.01]]}, "structure_after_r2SCAN": {"cell_angstrom": [10.5, 10.5, 29.0], "elements": "O Si Si Si O O O Si O O O Si Si O Si O Si Si Si O Si O O Si O O O Si Si O O O O O Si O O Si O O Si O O O O Si O O Si O O O O Si O Si O O O Si Si O O Si O O O O O O O O O O O O O O O Hf O O O Hf O O O Hf O O Hf O Hf O O O O Hf O O O Hf O O Hf O O Hf Hf Hf O O O Hf O Hf O O O O O Hf Hf Hf Hf O O O Hf Hf O O Hf O O O Hf Hf Hf O Hf O O O O Y O Y O O Y O La O O Y La O O O O La La O", "tags": "00111100000110111001000110100110001110100111110011010100111110001101111012212111111212121221211121122221122121122121221212122111122212221121222111111111111111111111", "positions_angstrom": [[3.377, 3.662, 5.709], [4.443, 4.417, 6.693], [7.3, 6.782, 8.764], [5.442, 9.467, 14.416], [8.152, 6.668, 12.742], [1.949, 5.38, 10.895], [4.053, 10.207, 8.158], [3.452, 9.07, 7.155], [10.32, 10.194, 5.522], [0.429, 7.787, 6.806], [9.6, 4.135, 7.02], [0.785, 6.833, 14.181], [4.869, 0.132, 9.471], [0.727, 4.237, 5.065], [4.25, 1.61, 14.356], [4.288, 9.971, 10.838], [0.739, 6.4, 10.97], [1.226, 7.245, 8.154], [0.24, 4.218, 8.139], [4.644, 3.125, 14.606], [5.361, 7.169, 6.637], [0.87, 9.965, 7.977], [9.397, 2.346, 5.032], [8.189, 5.835, 11.402], [0.456, 1.356, 9.966], [4.699, 8.564, 6.25], [8.448, 2.174, 10.441], [9.644, 3.925, 5.433], [10.428, 0.563, 8.652], [0.858, 7.062, 12.499], [9.136, 10.318, 9.204], [4.219, 6.012, 6.57], [7.773, 5.666, 7.665], [6.551, 6.678, 5.645], [3.52, 10.241, 12.229], [6.248, 3.551, 9.878], [10.197, 3.791, 9.525], [0.819, 9.331, 6.477], [4.927, 8.803, 15.818], [2.749, 7.837, 7.992], [1.814, 3.294, 5.912], [8.157, 8.127, 9.041], [1.933, 10.105, 12.194], [0.408, 8.372, 14.683], [6.49, 1.96, 12.111], [3.076, 4.698, 11.868], [6.019, 4.172, 6.3], [0.948, 5.666, 8.25], [7.81, 9.574, 9.761], [6.422, 10.231, 9.26], [9.992, 1.498, 7.399], [9.707, 5.957, 10.793], [1.41, 1.772, 5.501], [4.682, 3.274, 9.575], [2.364, 9.515, 6.026], [7.235, 5.285, 6.155], [4.081, 5.658, 12.695], [4.561, 1.689, 9.473], [0.888, 7.599, 9.8], [9.999, 2.596, 10.563], [7.163, 2.958, 11.093], [4.112, 3.984, 8.217], [5.928, 7.349, 8.165], [10.37, 1.303, 5.818], [7.14, 6.132, 10.216], [3.786, 1.27, 12.812], [1.483, 3.366, 7.51], [7.957, 9.598, 11.352], [10.251, 5.724, 14.636], [7.802, 4.293, 11.859], [3.796, 3.707, 10.835], [8.346, 4.826, 5.039], [6.836, 6.37, 18.302], [3.517, 5.393, 21.848], [10.515, 0.142, 21.845], [6.504, 9.082, 18.029], [7.015, 7.921, 21.657], [5.374, 1.157, 19.936], [3.818, 9.697, 18.365], [3.333, 8.127, 19.467], [7.96, 7.034, 16.148], [0.687, 10.145, 17.16], [2.264, 6.635, 14.913], [10.516, 3.919, 23.233], [2.524, 4.174, 16.102], [8.764, 2.626, 23.605], [8.493, 4.042, 19.356], [1.766, 1.256, 22.127], [1.524, 1.464, 19.995], [5.265, 7.878, 23.613], [3.517, 3.918, 23.23], [5.511, 0.615, 14.73], [5.268, 1.255, 22.127], [10.546, 5.085, 18.74], [1.854, 6.659, 19.976], [8.07, 2.628, 14.487], [3.514, 2.667, 21.644], [5.404, 0.392, 18.048], [3.244, 7.229, 17.661], [1.77, 5.066, 23.664], [3.516, 0.14, 21.842], [8.766, 6.511, 22.144], [1.765, 2.625, 23.598], [5.362, 5.827, 15.481], [8.883, 2.115, 16.168], [8.766, 10.322, 23.661], [10.517, 5.395, 21.852], [7.08, 7.933, 19.55], [10.515, 9.175, 23.24], [0.107, 0.171, 19.038], [2.106, 3.704, 18.81], [5.266, 2.624, 23.599], [10.508, 2.671, 21.646], [8.752, 5.617, 17.879], [5.266, 5.065, 23.663], [10.566, 7.601, 19.513], [10.507, 7.922, 21.658], [8.763, 7.879, 23.619], [1.398, 9.153, 19.583], [7.015, 2.669, 21.645], [8.524, 4.18, 16.639], [8.765, 1.259, 22.13], [7.074, 2.709, 19.499], [5.268, 6.507, 22.141], [7.017, 3.918, 23.232], [8.94, 1.49, 20.044], [5.196, 7.386, 20.019], [2.964, 1.015, 15.226], [6.057, 7.237, 16.601], [3.516, 9.174, 23.236], [7.018, 5.394, 21.849], [1.767, 10.321, 23.658], [10.486, 3.235, 19.581], [5.265, 10.321, 23.659], [1.763, 7.879, 23.611], [8.768, 5.067, 23.665], [3.697, 4.929, 14.579], [3.717, 2.757, 19.497], [7.016, 9.173, 23.239], [10.359, 2.074, 17.991], [1.766, 6.508, 22.141], [7.017, 0.141, 21.845], [3.514, 7.919, 21.656], [8.74, 6.736, 20.002], [3.943, 1.791, 17.775], [9.356, 8.867, 16.175], [0.228, 2.235, 15.423], [7.695, 0.664, 13.396], [5.357, 3.78, 19.457], [4.164, 9.266, 13.407], [1.794, 5.609, 17.492], [10.446, 3.074, 11.98], [2.492, 8.991, 16.037], [10.372, 7.17, 17.523], [6.909, 9.087, 14.043], [1.884, 2.219, 16.806], [10.236, 9.225, 11.816], [9.812, 0.373, 13.092], [2.393, 3.957, 13.157], [9.199, 9.177, 19.118], [7.011, 1.705, 17.781], [1.144, 1.827, 13.34], [7.997, 5.014, 14.365], [8.473, 0.226, 15.792]]}, "run_times": ["melt and quench of 2 cells with the learned potential PET-MAD, 64 runs (164 atoms): 2,555 to 6,030 s each on 4 vCPUs (AMD EPYC, Intel Xeon).", "r²SCAN relaxation, 128 runs (164 atoms): 91 to 1,056 s each on 16 vCPUs (AMD EPYC, Intel Xeon).", "HSE06 single point, 4 runs (164 atoms): 394 to 1,043 s each on 16 vCPUs (AMD EPYC, Intel Xeon)."]}